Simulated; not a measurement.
{"formula": "MnAlTe4", "space_group": "P2/m", "property": "magnetic ground state among collinear orders", "method": {"name": "r²SCAN+rVV10", "program": "dft", "known_error": "On metals of V to Ni other than oxides and halides in our tests, it told rightly whether a magnet has a net moment or is an antiferromagnet in 82 of 96, made strong magnets' net moments 14% too large on average, and gave moments to 13 of 22 that have no magnetic order. Its competing phases and elements may have used any of our builds. Put on one zero, their energies agreed within 0.13 meV per atom in nine of ten, but about one magnetic run in fifty ended in another state."}, "notes": ["The moments are spins alone, and a site's is that within a sphere whose radius is about 0.4 of its atom's shortest bond.", "A label such as Te1 counts that element's sites, in the structure's order.", "The values with spin–orbit coupling rest on a further run, with no atom moved and the spins started along c. All the others leave it out.", "Plain r²SCAN's moments in the antiferromagnetic metals that we tested were about right where the measured ones are large, but 1 to 2 μB too high where those are about 2 μB or less. Plain r²SCAN also gives moments, small or large, to many metals that have no magnetic order."], "caution": "Some of these results are doubtful; see the notes after them.", "values": {"magnetic_order": "antiferromagnetic", "kind_of_order_is_decided_in_this_method": true, "net_moment_μB_per_formula_unit": 0.0, "site_moments_μB": {"Mn": [3.48, -3.48], "Al": [0.04, -0.04], "Te1": [0.08, -0.08], "Te2": [0.13, -0.13]}, "with_spin_orbit": {"sizes_of_spin_moments_μB": {"Mn": 3.49}}, "without_it_on_the_same_k_points": {"sizes_of_spin_moments_μB": {"Mn": 3.48}}, "list_of_orders": [{"order": "the ground state's order (spins opposed in none of the Mn–Mn pairs at 3.80 Å, all at 6.64 Å and none at 6.85 Å)", "energy_meV_per_magnetic_atom": -9.1}, {"order": "spins opposed in none of the Mn–Mn pairs at 3.80 Å, none at 6.64 Å and all at 6.85 Å", "energy_meV_per_magnetic_atom": -2.0}, {"order": "parallel spins", "energy_meV_per_magnetic_atom": 0}, {"order": "spins opposed in none of the Mn–Mn pairs at 3.80 Å, all at 6.64 Å and all at 6.85 Å", "energy_meV_per_magnetic_atom": 7.0}, {"order": "spins opposed in all of the Mn–Mn pairs at 3.80 Å, none at 6.64 Å and all at 6.85 Å", "energy_meV_per_magnetic_atom": 22}]}, "structure": {"cell": {"a": 6.638, "b": 3.8, "c": 6.837, "beta": 108.16}, "sites": [["Mn", "1a", 0, 0, 0], ["Al", "1f", 0, 0.5, 0.5], ["Te", "2m", 0.2507, 0, 0.7554], ["Te", "2n", 0.2452, 0.5, 0.238]], "relaxed_in": "r²SCAN+rVV10", "starting_structure": "a calculated one from the Alexandria database"}, "ground_state": {"method": "r²SCAN+rVV10", "program": "dft", "energy_above_hull_meV_per_atom": 82}, "notes_on_the_results": {"notes": ["By their coarse meshes of k-points, the list's energies can be several meV off.", "Spins are parallel out to 3.80 Å, and opposed in all of the Mn–Mn pairs at 6.64 Å and in none at 6.84 Å. The spins form alternating (100) layers, 6.3 Å apart.", "This is the lowest state found from eight collinear starts. The list's distances and energies, per Mn, are from rougher runs with fewer k-points, on the structure relaxed from parallel spins. With the two compared states relaxed and with the full k-points, this state lies 10.1 meV per Mn below parallel spins. The list leaves out further states, from +36 up."]}}